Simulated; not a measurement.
{"property": "capture of carriers at a defect's level", "host": "wurtzite GaN", "formula": "GaN", "space_group": "P6_3mc", "defect": "Mn on a site of Ga next to a vacancy of Ga", "symbol": "Mn_Ga–v_Ga", "level": "(-2/-3)", "series": ["Capture at the levels of Mn_Ga–v_Ga in wurtzite GaN", "Capture at the (-2/-3) level of Mn_Ga in wurtzite GaN, alone and with a neighbouring defect", "Capture at the (-2/-3) level of v_Ga in wurtzite GaN, alone and with a neighbouring defect"], "method": "Every value is calculated by DFT, and not measured, in our plane-wave PAW DFT code. Each is under its method's name: the screened hybrid HSE06; DD-r²SCAN, which is r²SCAN with a share of 1/ε∞ = 0.184 of unscreened exact exchange; the middle-range hybrid HISS; or plain r²SCAN, whose gap is too narrow. The cell has 156 sites, on r²SCAN's lattice, with one mean-value k-point and smooth cutoffs centred on 480 eV (HSE06 and HISS) and 510 eV (DD-r²SCAN and r²SCAN). Each charge's start came from a search of many sites, shapes and spins in r²SCAN and HSE06, on an earlier build. HSE06 relaxed those starts. To find two states that a downhill path joins, one charge's structure is then given the other charge and relaxed. Each method relaxed both states at those spins, and followed each along the line through the minima, with closed shells kept unpolarised. Lower electronic states were searched for at both minima's structures, and not at the other points. The points take a looser SCF tolerance than the default, which moved a test's energy by under 0.2 meV. Where the carrier leaves its orbital on the defect, the difference of the two curves is extended as a straight line. Levels have Kumagai and Oba's correction (Phys. Rev. B 89, 195205), and count from that method's own band edges. The ions beyond the cell are added, as a second vibration that a point charge displaces, to the relaxation energies, Huang–Rhys factors, light, barriers and cross-sections. Cross-sections follow Alkauskas, Yan and Van de Walle (Phys. Rev. B 90, 075202), on each method's anharmonic curves. All take HSE06's electron–phonon coupling with the bands within 26 meV of the edge, uncorrected for the cell's charge, and a point charge's Sommerfeld factor at HSE06's harmonic mean mass. That analysis is by our own code. There is no spin–orbit coupling, dispersion term, vibrational entropy or narrowing of the gap by vibrations.", "lab_check": {"result": "This kind missed most of the marks that were set before it was compared with measurements. Only its levels passed. The figures are HSE06's, mostly for Si, Ge and GaN, and no gate oxide or silicon nitride was checked.", "levels": "Passed in HSE06 and DD-r²SCAN, and missed in the other two. 55 of 57 were found, and missed by 0.13 eV on average (10% of the gap), and by up to 0.67. DD-r²SCAN's missed by 0.13, HISS's by 0.18 and r²SCAN's by 0.28. Differences within a host missed by 0.14 eV, which is 90% of their mean size, though those over 0.2 eV had the right sign in 93% of pairs. The only three in oxides (Ga₂O₃ and ZnO) were all about 0.4 eV too shallow (34 to 71% of their depth). HSE06's gaps of GaN and AlN are 8% too narrow, and the other hybrids' 5 to 16% too wide. Oxides' gaps may be further off.", "relaxation_energies": "Missed. 20 were too large by 0.17 eV on average (53% of the measured mean), as an offset and not a factor, and the other hybrids' were larger still. In GaN about 0.07 eV of that comes from how the measured ones are defined. Changes within a host were good to 28%, and those over 0.1 eV had the right sign in 96% of pairs. Ten phonon energies were 37% too low, largely as they leave out the ions beyond the cell.", "light": "Missed. All 16 energies were too low, by 0.45 eV on average (17%; DD-r²SCAN's missed by 12% and HISS's by 11%) and by up to 1.3 in ZnO, though changes over 0.2 eV within a host all had the right sign. Ten widths in GaN were within 11% on average, but their order was unreliable.", "cross_sections": "Missed badly. 30 of 44 got a value. The 16 that release under three times their relaxation energy were off by a median factor of 10, and by up to 10⁵. The other 14 were off by a median factor of about 6,000, and by up to 10¹⁰ or more, nearly all too low, as were all 7 at attractive centres.", "barriers": "Missed. The cross-sections' own had a value for only 11, which missed by 0.02 eV on average, or as much as their size. Of the 16 classical barriers on the curves, 8 were under 0.1 eV, and the rest were 0.12 to 2.3 eV. So a high barrier or a small cross-section here doesn't show that the real capture is slow."}, "known_error": "A random sample, of 69 levels of 25 defects, was repeated in HSE06 in a cell about twice as large, at one k-point. In gaps over 2 eV the levels moved by 0.3% of the gap on average, the relaxation energies by 1.5% of their mean and the barriers by 5% of theirs. In narrower gaps those were 1.3%, 7% and 27%, the last mostly in a few cases. Cross-sections typically moved under twofold, but at worst by over 10⁵ (in Ge). By the later, fuller set of those repeats, about one in nine distances between the minima, and one in seven Huang–Rhys factors, moved by 10% or more. Searching 26 crossings in all coordinates changed their barriers by about 20% of their mean, and lowered 5 by over 0.1 eV. In a small cell, VASP's HSE06 repeated 172 sums of the two relaxation energies to 0.3% of their mean in the wider gaps, and to 0.5% in the narrower. In one more it ended in another electronic state, and was 55% higher. A barrier that rests on an extended curve is rough. Searching 61 defects again, with three times the random moves, found a lower state at 7 of their 183 stable charges (4%).", "definitions": "Q is the mass-weighted distance along the straight line from the higher charge's minimum (x = 0) to the lower's (x = 1). A charge's relaxation energy is its energy at the other's structure above its own minimum. Its phonon energy is from the cell's curvature along Q about that minimum, and its Huang–Rhys factor counts the phonons in its relaxation. A barrier on the curves is the least classical energy at which the two states meet, with the carrier at its band's edge. Tunnelling or a crossing off the line can make a real activation energy far lower, and a repulsive centre's field adds to it. Marcus's is (released − λ)²/4λ, for the mean relaxation energy λ, where the two are within twofold. A capture is inverted if it releases more than the final charge's relaxation energy. Light's energies are vertical ones, between the level and that band's edge. They're given where they lie in the gap and both charges keep the carrier on the defect, and don't show that it glows. A width is at half height, for a Gaussian. It takes one vibration along the line for all those in the cell, and so is narrower than they would give wherever soft and stiff ones both take part. A cross-section is for direct capture by many phonons alone, into one final structure, and is the coefficient over √(3kT/m), with the density-of-states mass. It leaves out capture through excited or hydrogen-like states, other vibrations, Auger capture and light, so a real one can be far larger. The carrier is taken to be in its band, though many oxides trap holes by themselves. A host's atom between the sites, with an empty site beside it, has sometimes just swung aside by about 1 Å, with its bonds whole. A small v is a vacancy.", "notes_with_values_in_HSE06_unless_they_name_another_method": ["Some of these results are doubtful; see the notes after them."], "band_gap_eV": {"HSE06": 3.21, "DD-r²SCAN": 3.69, "HISS": 4.06, "r²SCAN": 2.36}, "level_above_valence_band_eV": {"HSE06": 2.32, "DD-r²SCAN": 2.45, "HISS": 2.37, "r²SCAN": 2.17}, "distance_between_the_minima_u½Å": {"HSE06": 1.54, "DD-r²SCAN": 1.51, "HISS": 1.45, "r²SCAN": 1.57}, "longest_move_of_an_atom_Å": {"HSE06": 0.17, "DD-r²SCAN": 0.18, "HISS": 0.21, "r²SCAN": 0.16}, "part_of_each_relaxation_energy_from_ions_beyond_the_cell_eV": 0.14, "states": [{"charge": -2, "net_spin_μB": 3, "structure_in_HSE06": "One Mn lies on a 4-fold site of Ga, with 4 N at 1.71 to 1.99 Å. A 4-fold site of Ga is empty, 3.14 Å from the Mn.", "relaxation_energy_eV": {"HSE06": 0.61, "DD-r²SCAN": 0.59, "HISS": 0.67, "r²SCAN": 0.52}, "phonon_energy_meV": {"HSE06": 44, "DD-r²SCAN": 43, "HISS": 48, "r²SCAN": 40}, "Huang_Rhys_factor": {"HSE06": 12.0, "DD-r²SCAN": 12.0, "HISS": 13.0, "r²SCAN": 11.0}}, {"charge": -3, "net_spin_μB": 4, "structure_in_HSE06": "One Mn lies on a 4-fold site of Ga, with 4 N at 1.82 to 2.07 Å. A 4-fold site of Ga is empty, 3.04 Å from the Mn.", "relaxation_energy_eV": {"HSE06": 0.71, "DD-r²SCAN": 0.68, "HISS": 0.68, "r²SCAN": 0.63}, "phonon_energy_meV": {"HSE06": 43, "DD-r²SCAN": 43, "HISS": 46, "r²SCAN": 40}, "Huang_Rhys_factor": {"HSE06": 15.0, "DD-r²SCAN": 14.0, "HISS": 13.0, "r²SCAN": 14.0}}], "electron_capture": {"reaction": "Mn_Ga–v_Ga(-2) + e⁻ → Mn_Ga–v_Ga(-3)", "centre": "repulsive", "energy_released_eV": {"HSE06": 0.89, "DD-r²SCAN": 1.24, "HISS": 1.68, "r²SCAN": 0.2}, "barrier_on_the_curves_eV": {"HSE06": 0.01, "r²SCAN": 0.07}, "Marcus's_barrier_eV": {"HSE06": 0.02, "DD-r²SCAN": 0.14, "HISS": 0.38, "r²SCAN": 0.06}, "emitted_light_eV": {"HSE06": 0.18, "DD-r²SCAN": 0.56, "HISS": 1.01}, "its_width_at_0_K_eV": {"HISS": 0.45}, "absorbed_light_that_frees_the_carrier_eV": {"HSE06": 1.5, "DD-r²SCAN": 1.83, "HISS": 2.35, "r²SCAN": 0.72}, "direct_multiphonon_cross_section_at_300_K_cm²": {"HSE06": 7.3e-19, "DD-r²SCAN": 9.3e-20, "HISS": 4.7e-22, "r²SCAN": 5.5e-20}, "its_range_among_the_hybrids_in_decades": 3.2, "in_HSE06": {"coupling_eV_per_u½Å": 0.014, "coupling_taken_at": "Mn_Ga–v_Ga(-3)", "Sommerfeld_factor_at_300_K": 0.0017, "coefficient_at_300_K_cm³_per_s": 1.9e-11, "cross_section_cm²": {"150 K": 1.1e-19, "450 K": 1.7e-18}, "its_activation_energy_near_300_K_eV": 0.06}}, "hole_capture": {"reaction": "Mn_Ga–v_Ga(-3) + h⁺ → Mn_Ga–v_Ga(-2)", "centre": "attractive", "energy_released_eV": {"HSE06": 2.32, "DD-r²SCAN": 2.45, "HISS": 2.37, "r²SCAN": 2.17}, "barrier_rests_on_an_extended_curve_in": "HSE06, DD-r²SCAN and HISS", "barrier_on_the_curves_eV": {"r²SCAN": "not found, as too few points count"}, "Marcus's_barrier_eV": {"HSE06": 1.04, "DD-r²SCAN": 1.29, "HISS": 1.07, "r²SCAN": 1.09}, "emitted_light_eV": {"HSE06": 1.71, "DD-r²SCAN": 1.86, "HISS": 1.7, "r²SCAN": 1.64}, "its_width_at_0_K_eV": {"HSE06": 0.39, "DD-r²SCAN": 0.38, "HISS": 0.44, "r²SCAN": 0.34}, "absorbed_light_that_frees_the_carrier_eV": {"HSE06": 3.03, "DD-r²SCAN": 3.13, "HISS": 3.05}, "doubts_on_the_cross_section": "In HSE06 the capture releases over three times its relaxation energy, where one vibration gives far too little, and other routes usually take over. An attractive centre often captures much faster through its hydrogen-like states.", "direct_multiphonon_cross_section_at_300_K_cm²": {"HSE06": 1e-23, "DD-r²SCAN": "under 1e-24", "HISS": 2e-22}, "in_HSE06": {"coupling_eV_per_u½Å": 0.017, "coupling_taken_at": "Mn_Ga–v_Ga(-2)", "Sommerfeld_factor_at_300_K": 35.0, "coefficient_at_300_K_cm³_per_s": 1e-16, "cross_section_cm²": {"150 K": 2.4e-24, "450 K": 9.8e-23}, "its_activation_energy_near_300_K_eV": 0.11}}, "agreement_between_methods": {"the_level_lies": {"in the gap's upper half": "HSE06, DD-r²SCAN, HISS and r²SCAN"}, "the_lower_barrier_on_the_curves_is": {"the electron's": "HSE06, DD-r²SCAN and HISS"}, "the_electron's_capture_is": {"inverted": "HSE06, DD-r²SCAN and HISS", "not inverted": "r²SCAN"}, "the_hole's_capture_is": {"inverted": "HSE06, DD-r²SCAN, HISS and r²SCAN"}, "range_of_λ_among_the_hybrids_as_percent_of_its_mean": 6}, "atoms_in_HSE06": {"orbital_that_takes_the_carrier": "By Löwdin's projections at x = 0.5 and one k-point, which can make like atoms differ, it has 38% on Mn1 (mostly d), 33% on N1 (mostly p) and 9% on N2 (mostly p), and 2% on the half of the atoms that is furthest from the defect.", "bonds_and_near_distances_that_change_most_Å_from_-2_to_-3": ["N7–N1 3.688 → 3.556", "N1–Mn1 1.714 → 1.823", "N3–Mn1 1.987 → 2.071", "N4–Mn1 1.989 → 2.071", "N2–Mn1 1.907 → 1.987", "N1–Ga1 1.942 → 1.866", "Ga2–N1 1.942 → 1.866", "N6–N7 3.468 → 3.511", "N7–N5 3.464 → 3.506"], "shortest_distances_between_a_vacancy's_neighbours_Å": ["N–N 3.46 → 3.51 (3.18 in the perfect crystal)", "N–N 3.47 → 3.51 (3.18 in the perfect crystal)", "N–N 3.49 → 3.51 (3.18 in the perfect crystal)", "N–N 3.60 → 3.60 (3.18 in the perfect crystal)", "N–N 3.61 → 3.61 (3.18 in the perfect crystal)", "N–N 3.69 → 3.56 (3.18 in the perfect crystal)"], "columns": "atom | place at x = 0, in Å from the defect's middle | move to x = 1, in Å | moments at x = 0 and 1, in μB | Bader charges likewise", "nearest_atoms": ["Mn1 | 0.79 0.45 -1.28 | -0.06 -0.03 0.07 | 3.05 3.83 | 1.62 1.50", "N1 | 1.08 0.62 0.40 | -0.01 -0.01 0.17 | -0.27 -0.18 | -1.28 -1.48", "N2 | -0.76 -0.44 -1.94 | -0.08 -0.05 -0.08 | -0.01 0.05 | -1.61 -1.69", "N3 | 2.41 -0.48 -1.94 | 0.02 -0.01 -0.02 | 0.06 0.05 | -1.66 -1.69", "N4 | 0.79 2.33 -1.95 | 0.00 0.02 -0.02 | 0.06 0.05 | -1.66 -1.69", "N5 | -0.78 -2.46 0.59 | -0.01 -0.01 -0.02 | 0.00 0.00 | -1.66 -1.67", "N6 | -2.52 0.56 0.59 | -0.02 0.00 -0.02 | 0.00 0.00 | -1.66 -1.67", "N7 | -0.78 -0.45 3.41 | 0.00 0.00 0.02 | 0.00 -0.01 | -1.67 -1.67", "Ga1 | 0.78 2.34 1.26 | 0.03 -0.02 0.03 | 0.01 0.01 | 1.70 1.69", "Ga2 | 2.42 -0.49 1.26 | 0.00 0.04 0.03 | 0.01 0.01 | 1.70 1.69"]}, "curves_in_HSE06": {"columns": "x | Q in u½Å | the cell's energy in eV above its own minimum, of Mn_Ga–v_Ga(-2) | of Mn_Ga–v_Ga(-3). Brackets mark a point that the curve leaves out, as one charge's electrons are changing their state there or before it, and a dash one that wasn't obtained.", "points": ["-2.00 | -3.08 | 2.613 | (4.925)", "-1.50 | -2.31 | 1.414 | 3.735", "-1.02 | -1.56 | 0.618 | 2.396", "-0.52 | -0.80 | 0.155 | 1.342", "0.00 | 0.00 | 0.000 | 0.566", "0.25 | 0.38 | 0.033 | 0.314", "0.50 | 0.77 | 0.127 | 0.138", "0.75 | 1.15 | 0.275 | 0.034", "1.00 | 1.54 | 0.470 | 0.000", "1.51 | 2.31 | (0.753) | 0.132", "2.09 | 3.20 | – | 0.584", "2.71 | 4.16 | – | 1.378", "3.40 | 5.22 | – | 2.550"]}, "host_crystal": {"primitive_cell_Å": ["3.1839 0.0000 0.0000", "-1.5920 2.7574 0.0000", "0.0000 0.0000 5.1846"], "supercell_matrix": [[3, -1, 1], [-2, -3, 2], [1, -2, -2]], "nearest_image_Å": 12.6, "means_over_directions_in_r²SCAN": {"optical_permittivity": 5.43, "static_permittivity": 9.95, "mean_longitudinal_optical_phonon_meV": 91}, "masses_of_one_band_and_valley_in_HSE06": {"electron": {"density_of_states": 0.2, "harmonic_mean": 0.2}, "hole": {"density_of_states": 1.4, "harmonic_mean": 0.51}}}, "notes_on_the_results": {"notes_with_values_in_HSE06_unless_they_name_another_method": ["At the other charge's structure Mn_Ga–v_Ga(-2) has a lower electronic state than the one whose values are given: by 0.16 eV in HISS (net spin 3 μB)."]}, "run_times": ["HSE06 relaxation and search for lower electronic states in our DFT code, 3 runs (155 atoms): 31 to 45 s each on one H200.", "HSE06 in our DFT code: both charges' relaxations, the points of both curves, and the searches for lower electronic states (155 atoms): 270 s on one H200.", "HSE06 relaxation of the perfect supercell, and band edges in the primitive cell, in our DFT code (156 atoms): 19 s on one H200.", "HSE06 electron–phonon couplings with the band edges in our DFT code (155 atoms): 146 s on one H200.", "DD-r²SCAN in our DFT code: both charges' relaxations, the points of both curves, and the searches for lower electronic states (155 atoms): 303 s on one H200.", "DD-r²SCAN relaxation of the perfect supercell, and band edges in the primitive cell, in our DFT code (156 atoms): 17 s on one H200.", "HISS in our DFT code: both charges' relaxations, the points of both curves, and the searches for lower electronic states (155 atoms): 371 s on one H200.", "HISS relaxation of the perfect supercell, and band edges in the primitive cell, in our DFT code (156 atoms): 28 s on one H200.", "r²SCAN in our DFT code: both charges' relaxations, the points of both curves, and the searches for lower electronic states (155 atoms): 1,154 s on 32 vCPUs (AMD EPYC).", "r²SCAN relaxation of the perfect supercell, and band edges in the primitive cell, in our DFT code (156 atoms): 12 s on one H200."]}